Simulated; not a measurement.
{"formula": "SrYNi2Si4", "space_group": "Amm2", "property": "relaxed structure and formation energy", "method": {"name": "r²SCAN", "program": "dft", "known_error": "On alloys and other crystals with few anions or none in our tests, it missed measured formation enthalpies by 0.05 eV per atom and volumes by 1.5% on average. Its competing phases and elements may have used any of our builds. Put on one zero, their energies agreed within 0.13 meV per atom in nine of ten, but about one magnetic run in fifty ended in another state."}, "notes": ["A learned potential took the relaxation's first steps, and DFT finished it. No distortion of lower symmetry was looked for, except any that an order of spins or orbitals brings, so the crystal may be unstable against one.", "The hull is built from a list of measured and predicted phases of these elements, in the same method. Most of those were relaxed by a learned potential and then loosely by DFT, which in a few left the potential's cell as it was.", "In our tests the cohesive energies of 22 transition metals missed by 0.4 eV per atom on average, and a compound carries its elements' errors in proportion.", "The states at the Fermi level are averaged over about 0.1 eV.", "A label such as Ni1 counts that element's sites, in the structure's order.", "Our list of phases has no other structure of this formula, so none was compared."], "structure": {"cell": {"a": 3.981, "b": 4.111, "c": 16.764}, "sites": [["Sr", "2a", 0, 0, 0], ["Y", "2b", 0.5, 0, 0.2165], ["Ni", "2a", 0, 0, 0.7837], ["Ni", "2b", 0.5, 0, 0.4241], ["Si", "2a", 0, 0, 0.3538], ["Si", "2a", 0, 0, 0.6503], ["Si", "2b", 0.5, 0, 0.5691], ["Si", "2b", 0.5, 0, 0.8536]], "relaxed_in": "r²SCAN", "before_relaxation": {"source": "a calculated one from the Open Quantum Materials Database", "space_group": "Amm2", "cell": {"a": 3.991, "b": 4.108, "c": 16.808}, "sites": [["Sr", "2a", 0, 0, 0], ["Y", "2b", 0.5, 0, 0.2148], ["Ni", "2a", 0, 0, 0.7829], ["Ni", "2b", 0.5, 0, 0.4244], ["Si", "2a", 0, 0, 0.3529], ["Si", "2a", 0, 0, 0.6493], ["Si", "2b", 0.5, 0, 0.5686], ["Si", "2b", 0.5, 0, 0.8531]]}}, "values": {"formation_energy_eV_per_atom": -0.689, "energy_above_hull_meV_per_atom": 34, "cohesive_energy_eV_per_atom": 4.93, "band_gap_eV": 0.0, "states_at_fermi_level_per_eV_per_atom": 0.35, "unenhanced_sommerfeld_coefficient_mJ_per_K2_per_mol_of_atoms": 0.82, "density_g_per_cm3": 4.92, "volume_Å3_per_atom": 17.15, "magnetic_order": "none", "dimensions_of_bonding": 3, "is_polar": true, "nearest_neighbours_Å": {"Ni–Si": 2.24, "Si–Si": 2.41, "Y–Si": 3.04, "Sr–Si": 3.09}, "neighbours": {"Sr": "10 Si at 3.09 to 3.25 Å and 4 Ni at 3.13 Å", "Y": "10 Si at 3.04 to 3.21 Å and 4 Ni at 3.08 Å", "Ni1": "5 Si (1 at 2.24, 2 at 2.31 and 2 at 2.37 Å) and 4 Y at 3.08 Å", "Ni2": "5 Si (2 at 2.31, 2 at 2.37 and 1 at 2.43 Å) and 4 Sr at 3.13 Å", "Si1 and Si4": "4 Ni at 2.31 to 2.37 Å, 4 Si at 2.86 Å, 2 Y at 3.04 to 3.08 Å and 2 Sr at 3.16 to 3.20 Å", "Si2": "1 Ni at 2.24 Å, 2 Si at 2.41 Å, 4 Y at 3.07 Å and 2 Sr at 3.25 Å", "Si3": "2 Si at 2.41 Å, 1 Ni at 2.43 Å, 4 Sr at 3.09 Å and 2 Y at 3.21 Å"}, "shortest_distances_of_other_pairs_Å": {"Ni–Ni": 3.71, "Sr–Sr": 3.98, "Y–Y": 3.98}, "lowest_mixture_of_other_formulas": [{"formula": "SrNiSi2", "space_group": "R-3m", "share_of_atoms": 0.5, "formation_energy_eV_per_atom": -0.574, "structure_is_from": "Alexandria"}, {"formula": "YNiSi2", "space_group": "Cmcm", "share_of_atoms": 0.5, "formation_energy_eV_per_atom": -0.872, "structure_is_from": "the Materials Project"}], "energy_above_that_mixture_meV_per_atom": 34}, "notes_on_the_results": {"notes": ["The formation energy is relative to fcc Sr (ferromagnetic in r²SCAN, unlike the real metal; the moments lower that metal by about 8 meV per Sr atom), hcp Y (ferromagnetic in r²SCAN, unlike the real metal; the moments lower that metal by about 40 meV per Y atom), ferromagnetic fcc Ni and diamond Si.", "No lower state came from starting with parallel or opposed spins."]}, "run_times": {"relaxation_and_ground_state": ["The learned potential PET-OMat, first guess at the structure, which DFT may not use (8 atoms): 9 s on 4 vCPUs (Intel Xeon).", "r²SCAN single point, 8 runs (8 atoms): from 11 s (280 k-points, light settings) to 25 s (630 k-points) on 4 vCPUs (AMD EPYC), summing to 2.2 min.", "r²SCAN single point, 4 runs (16 atoms, spin-polarised, light settings): from 15 s to 25 s (both of those: 144 k-points) on 16 vCPUs (AMD EPYC), summing to 79 s.", "r²SCAN relaxation (8 atoms, 270 k-points, 6 steps): 11 s on 16 vCPUs (AMD EPYC).", "r²SCAN single point with band energies (8 atoms, 320 k-points, bands at 274 k-points): 17 s on 16 vCPUs (AMD EPYC).", "Together these used 38 vCPU-minutes."]}}